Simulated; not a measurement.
{"formula": "MgHg3Se4", "space_group": "P-43m", "property": "surface energy and band edges", "of": {"face": "(2 1 0)", "terminations": ["half a plane of Hg, with half a plane of Se at 0.70 Å, Mg (out of MgHg) at 1.36 Å and 2 Se at 2.06 Å beneath it as cut", "Hg (out of MgHg), with half a plane of Se at 0.73 Å, half a plane of Hg at 1.36 Å and 2 Se at 2.02 Å beneath it as cut"]}, "method": {"name": "r²SCAN+rVV10 on a slab, with HSE06 for the band edges that are marked so", "program": "dft", "known_error": "In our tests on ten faces, ionisation energies were on average 0.4 eV off in HSE06 and 0.8 in r²SCAN, and up to 1.1 and 1.7 too low (MgO), and seven faces' affinities 0.3 and 0.4 eV off on average, and up to 0.9 and 1.2; the surface energy is untested."}, "notes": ["The cut isn't flat, but goes round some atoms.", "The cut breaks 8.4 Hg–Se (2.66 Å) and 1.2 Mg–Se (2.57 Å) bonds per nm², for the two new faces together.", "The slab's two sides differ, so its energy and stress are their means, and any pair of numbers is in the order of the terminations.", "The slab is bare and stoichiometric. A learned potential (PET-OMat) chose its cut and starting positions, from which r²SCAN+rVV10 relaxed it, with its middle held. A reconstruction may have been missed.", "The remaining notes are on the crystal's structure and ground state.", "The ground state's two gaps alone don't show whether spin–orbit coupling has inverted the bands."], "caution": "Some of these results are doubtful; see the notes after them.", "values": {"mean_surface_energy_J_per_m2": 0.35, "ionisation_energy_eV": [5.57, 5.65], "electron_affinity_eV": [5.28, 5.36], "ionisation_energy_hse06_eV": [5.82, 5.89], "electron_affinity_hse06_eV": [5.06, 5.13], "mean_tensile_surface_stress_averaged_over_directions_N_per_m": 0.2, "outer_atoms_move_out_from_slab_middle_A": [{"Hg": -1.24}, {"Hg": -1.26}]}, "structure": {"cell": {"a": 6.089}, "sites": [["Mg", "1a", 0, 0, 0], ["Hg", "3c", 0, 0.5, 0.5], ["Se", "4e", 0.2437, 0.2437, 0.2437]], "relaxed_in": "r²SCAN+rVV10", "starting_structure": "a calculated one, made by putting other elements into a structure from the Materials Project or the Crystallography Open Database and relaxing it with the learned potential PET-OMat", "slab": {"atoms": 48, "thickness_A": 16.3, "surface_cell": {"a": 6.09, "b": 13.62, "gamma": 90.0}}}, "ground_state": {"method": "r²SCAN+rVV10", "program": "dft", "energy_above_hull_meV_per_atom": 37, "magnetic_order": "none"}, "notes_on_the_results": {"notes": ["Relaxing moves Hg atoms by up to 1.4 Å, so the values are of a face that has rearranged, and may no longer end as it was cut.", "The values leave out spin–orbit coupling, which takes the crystal's gap from 0.29 to 0.19 eV, and can move both band edges. If it inverts the bands, the real face may have states that cross the gap.", "The remaining notes are on the crystal's structure and ground state.", "In r²SCAN+rVV10, a gap as narrow as this crystal's is often half the real one, or less."]}, "run_times": {"this_property": ["The learned potential PET-OMat, first guess at the structure, which DFT may not use (8 atoms): 10 s on 4 vCPUs (AMD EPYC).", "The learned potential PET-OMat, screening and relaxations of candidate slabs, 3 runs (at most 128 atoms): from 36 s (1 face) to 2.9 min (9 faces) on 16 vCPUs (AMD EPYC), summing to 5.3 min.", "r²SCAN+rVV10 relaxation in a fixed cell, 7 runs (cell with vacuum): from 26 s (24 atoms, 16 k-points, 7 steps) to 79 s (48 atoms, 8 k-points, 6 steps) on 16 vCPUs (AMD EPYC), summing to 5.4 min.", "r²SCAN+rVV10 single point, 10 runs (cell with vacuum): from 18 s (24 atoms, 25 k-points) to 88 s (48 atoms, 15 k-points) on 16 vCPUs (AMD EPYC), summing to 6.8 min.", "r²SCAN+rVV10 single point, 5 runs: from 13 s (8 atoms, 150 k-points) to 34 s (24 atoms, 6 k-points, cell with vacuum) on 4 vCPUs (AMD EPYC), summing to 1.8 min.", "r²SCAN+rVV10 single point with band energies, 3 runs (cell with vacuum): from 35 s (32 atoms, 25 k-points, bands at 11 k-points) to 2.6 min (48 atoms, 15 k-points, bands at 17 k-points) on 16 vCPUs (AMD EPYC), summing to 4.5 min.", "r²SCAN+rVV10 single point with band energies (8 atoms, 5×5×5 k-mesh, bands at 1 k-point): 8 s on 4 vCPUs (AMD EPYC).", "HSE06 single point with band energies, 2 runs (8 atoms, 5×5×5 k-mesh): 39 s (bands at 3 k-points) and 60 s (bands at 1 k-point) on 16 vCPUs (AMD EPYC).", "HSE06 single point, 3 runs (cell with vacuum): from 52 s (24 atoms, 9 k-points) to 2.7 min (32 atoms, 6 k-points) on 16 vCPUs (AMD EPYC), summing to 4.8 min.", "Together these used 7.8 vCPU-hours.", "These runs were for 4 cuts of its faces together."]}}